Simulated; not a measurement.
{"film": "hydrogenated amorphous silicon carbide (SiC:H) with 42% H", "guest": "Zn", "method": "Plane-wave PAW DFT in our DFT code, at Γ, in fixed periodic cells with one added atom of the guest. Many starts were proposed by a learned potential, and r²SCAN found every structure here, with a cutoff of 330 eV, coarse grids and a held total spin. Energies are single points at those structures, with a free spin and the program's search for lower electronic states, in r²SCAN, r²SCAN+rVV10 and PBEsol at 570 eV, and in HSE06 and DD-PBE0 at 510 eV. (The cutoffs are smooth, and the program's warnings quote their upper ends, 10% higher.) Another method may prefer another site, spin or path than r²SCAN's. DD-PBE0 is PBE0 with 1/ε∞ of exact exchange, here 0.24. A full shell with a wide gap was tested for a magnetic state only in r²SCAN. There is no spin–orbit coupling, and no thermal or zero-point term. A cell's highest filled and lowest empty Kohn–Sham levels are given where they lie at the guest, shifted for its images, which can put them outside the gap.", "cells": "The film is modelled by 5 periodic cells, with no surface, which were chosen from 12 for a low energy and a wide gap. Each was built from chosen groups, with no dangling bond, by Wooten, Winer and Weaire's bond switching on our own rough springs, at a chosen 1.95 g/cm³, so its chemistry is assumed, and a deposited film has more defects. The learned potential PET-MAD-S 1.6 then relaxed each, with or without a brief anneal, and kept whichever of 70 or more local disturbances lowered it, and r²SCAN+rVV10 relaxed it to zero stress. This record uses 3 of them.", "check_against_measurements": "We found no measured energy of solution or charge level to check these against. Ten ions' bonds in silica, two silicate glasses and As₂Se₃ were a mean of 3.7% from those in X-ray absorption, and mostly too long, which missed our mark of 3%. The measured ions have compensating charges nearby, which these lack, and six are in a glass of another composition.", "known_errors": "Cells scatter by a median 0.14 eV, and in 10 trials another seed's first search moved the stablest energy by a mean of 0.15 eV (each about 6% of a typical one), and at worst by 0.65 eV. In cells four times as large, 9 energies at charge +1 moved by a mean of 0.02 eV (about 1%), 16 at +2 by 0.10 eV (2%), and 10 at higher charges by 0.25 eV (5%), and at worst by 0.53 eV. About a tenth of charged sites have a potential that is centred away from the guest, and can be further off. VASP's r²SCAN, at the same structures, differed from 21 energies of solution by a mean of 0.04 eV (1.5%). A search twice as hard found a site over 0.1 eV lower for 16 of 81 charges, and ended that much higher for 3. Real films have rarer and deeper sites, and other defects, than a few small cells do, and their density may differ.", "film_alone": {"atoms_in_a_cell": {"Si": 40, "C": 44, "H": 60}, "density_g_per_cm3": 1.98, "r²SCAN_permittivity_at_Γ_as_a_median_of_three_cells": {"static": 5.76, "optical": 4.25}, "gap_at_Γ_eV": {"r²SCAN": 3.09, "r²SCAN+rVV10": 3.06, "PBEsol": 2.67, "HSE06": 3.7, "DD-PBE0": 4.37}}, "definitions": "An energy of solution is that of moving one atom from its own crystal (hcp Zn, relaxed in each semilocal method on a dense mesh), or from the vacuum, to the lowest site found in a cell. Any electrons go to or from the middle of that method's gap. A real contact sets another Fermi level, and each eV higher adds the charge × 1 eV, so a negative energy needn't mean that the metal dissolves. A charge is the whole cell's, and needn't be the guest's oxidation state. Its images are corrected by Kumagai and Oba's scheme. Charges from 0 to +2 were tried. A learned potential relaxed over 100 starts in a cell, in its voids and its bonds, and at each charge r²SCAN relaxed the lowest few and some others. The guest replaces no atom, so a slow reaction with the film could end lower. A charge has values only if r²SCAN leaves no loose electron, hole or spin in the film in at least half of the cells, though the film's own bonds may take up or give a pair of electrons. A level under 0 or over the gap lies in a band. Two of the film's atoms count as bonded up to 0.33 Å over their covalent radii's sum, unless both are Si, Ge, B or P and they share two or more N, O or C neighbours. A bond is listed as broken or made only if their distance also changes by over 0.5 Å, and a metal's contacts with metals, Si or Ge aren't listed.", "stablest_charge_at_mid-gap": {"r²SCAN": "0", "r²SCAN+rVV10": "0", "PBEsol": "0", "HSE06": "0", "DD-PBE0": "0"}, "its_mean_energy_of_solution_eV": {"from_its_crystal": {"r²SCAN": 1.25, "r²SCAN+rVV10": 1.19, "PBEsol": 1.34}, "from_the_free_atom": {"r²SCAN": -0.22, "r²SCAN+rVV10": -0.5, "PBEsol": -0.24, "HSE06": 0.19, "DD-PBE0": 0.19}}, "mean_charge_levels_over_the_valence_edge_eV": {"r²SCAN": {"+2/0": 0.09}, "r²SCAN+rVV10": {"+2/0": 0.09}, "PBEsol": {"+2/0": 0.03}, "HSE06": {"+2/0": 0.47}, "DD-PBE0": {"+2/0": 0.8}}, "methods_agree_on": {"the_stablest_charge": true, "the_sign_from_its_crystal": true, "the_sign_from_the_free_atom": false}, "by_charge": {"0": {"mean_from_its_crystal_eV": {"r²SCAN": 1.25, "r²SCAN+rVV10": 1.19, "PBEsol": 1.34}, "mean_from_the_free_atom_eV": {"r²SCAN": -0.22, "r²SCAN+rVV10": -0.5, "PBEsol": -0.24, "HSE06": 0.19, "DD-PBE0": 0.19}, "r²SCAN_lowest_sites": {"cell 1": {"from_its_crystal_eV": 1.34, "film's_bonds_changed": {"broken": {"C–H": 1}}, "neighbours_Å": "H 1.50, C 1.97", "cell's_moment_μB": 0, "atoms_within_3.6_Å_of_the_guest_xyz": "H -0.56 0.57 -1.26; C 0.82 -0.79 1.61; H -0.19 -2.57 -0.21; H -2.09 0.25 1.80; H -1.40 1.85 1.56; H 2.31 1.63 -0.36; Si 0.19 -2.55 1.25; Si 2.63 -0.34 1.12; H 0.59 2.65 1.01; C -1.53 1.05 2.30; Si 0.10 0.36 2.95; H -2.87 0.71 -0.51; H 2.50 0.57 -1.76; H 0.68 1.97 -2.39; H 2.98 -1.21 -0.02; C 2.87 1.40 0.55; H 0.44 -0.12 -3.35; H -2.02 -1.11 -2.55; Si 1.90 2.51 1.72"}, "cell 2": {"from_its_crystal_eV": 1.11, "film's_bonds_changed": {"broken": {"Si–C": 1}}, "neighbours_Å": "C 1.94, H 2.02, Si 2.30", "cell's_moment_μB": 0, "atoms_within_3.6_Å_of_the_guest_xyz": "C -0.81 -0.14 -1.76; H 0.76 -1.87 -0.02; Si 1.96 0.62 1.04; H -0.37 -0.99 -2.30; H -1.89 -0.23 -1.76; H -2.24 1.29 -0.36; H 0.76 -0.84 2.50; H -0.66 2.77 -0.38; H -1.15 -2.31 1.33; Si -0.24 1.47 -2.50; H -2.78 -0.92 0.49; C 1.55 -2.60 -0.19; H -0.37 2.57 1.66; C 2.51 1.79 -0.40; C -0.12 2.93 -1.31"}, "cell 3": {"from_its_crystal_eV": 1.3, "film's_bonds_changed": {"broken": {"C–H": 1}}, "neighbours_Å": "H 1.51, C 1.92", "cell's_moment_μB": 0, "atoms_within_3.6_Å_of_the_guest_xyz": "H -1.34 0.49 -0.49; C 1.69 -0.78 0.49; H 1.08 1.84 -0.85; H 2.31 0.03 0.90; H -0.55 -2.57 0.84; H -1.07 1.63 1.95; H 0.95 2.47 1.09; H -0.14 0.51 2.94; Si 2.45 -1.51 -1.04; Si 1.64 -2.26 1.68; H -2.62 -2.08 0.00; H -0.82 1.12 -3.07; Si 0.61 2.62 -2.05; C -0.76 1.42 2.98; H -3.27 0.70 0.58; H -1.60 2.82 -1.05; H -0.11 -1.29 -3.17; C 0.08 -3.29 1.40"}}}, "+2": {"mean_from_its_crystal_eV": {"r²SCAN": 4.16, "r²SCAN+rVV10": 4.06, "PBEsol": 3.96}, "mean_from_the_free_atom_eV": {"r²SCAN": 2.69, "r²SCAN+rVV10": 2.38, "PBEsol": 2.37, "HSE06": 2.95, "DD-PBE0": 2.96}, "r²SCAN_lowest_sites": {"cell 1": {"from_its_crystal_eV": 4.34, "charge_correction_in_that_eV": 1.06, "film's_bonds_changed": "none", "neighbours_Å": "H 1.75, H 1.76, H 1.89, C 2.17", "cell's_moment_μB": 0, "atoms_within_3.6_Å_of_the_guest_xyz": "H -0.54 -1.66 -0.02; H 0.99 0.80 1.22; H -1.73 0.75 0.00; C 0.48 0.83 -1.94; H -0.50 0.38 -2.10; H 0.37 1.81 -1.47; H 1.46 -1.87 0.61; H -1.08 -1.10 -2.27; H -1.32 -0.25 2.42; Si 2.17 -0.18 -1.80; Si 2.48 1.41 0.78; Si -2.99 -0.04 0.57; C 3.13 0.00 -0.17; Si -1.72 -2.74 -0.35; H 3.13 -0.87 0.48; C 1.59 -2.00 -2.16; C -2.42 -0.18 2.34; Si 1.85 -2.83 -0.46; C -3.08 -1.54 -0.50; Si -0.26 -2.23 -2.76"}, "cell 2": {"from_its_crystal_eV": 4.18, "charge_correction_in_that_eV": 1.01, "film's_bonds_changed": {"broken": {"Si–Si": 1, "C–H": 1}, "made": {"Si–H": 1}}, "neighbours_Å": "H 1.71, H 1.71, C 1.93", "cell's_moment_μB": 0, "atoms_within_3.6_Å_of_the_guest_xyz": "H -1.57 -0.21 -0.64; H 0.18 1.56 -0.68; C 1.10 -1.27 0.95; H 0.62 -1.34 1.93; H 0.23 -2.27 -1.38; Si 0.87 -2.75 -0.12; H 2.37 -0.47 -1.65; Si -0.73 2.83 -0.52; H -2.38 0.72 1.72; Si -2.56 0.74 -1.46; H 2.57 0.67 1.73; H -0.05 1.48 2.84; H 1.53 0.54 -2.82; Si 2.86 -0.74 1.43; H -1.65 -1.49 -2.52; H -0.89 0.30 -3.25; H 0.84 3.07 1.16; C -2.47 2.28 -0.43; C -1.59 1.11 -3.03"}, "cell 3": {"from_its_crystal_eV": 3.97, "charge_correction_in_that_eV": 0.82, "film's_bonds_changed": {"broken": {"Si–Si": 1, "C–H": 1}, "made": {"Si–C": 1}}, "neighbours_Å": "H 1.53, H 2.03, C 2.16, Si 2.87", "cell's_moment_μB": 0, "atoms_within_3.6_Å_of_the_guest_xyz": "H 0.75 -1.16 -0.65; H 0.35 -0.65 1.89; C -1.51 1.08 -1.09; H -1.75 0.06 -1.40; Si 0.86 0.71 2.32; Si -0.09 2.11 -1.76; Si 0.18 2.59 1.23; H 0.81 0.10 -2.77; H -2.72 -0.52 1.04; H 1.85 2.31 -0.33; C 0.92 2.89 -0.46; Si -2.71 1.77 0.25; H 2.23 -2.30 0.67; C 0.96 1.17 -2.96; H 0.36 -3.02 1.50; C -1.75 2.55 1.67; H -1.84 -0.92 -2.91; C -3.50 0.20 0.75"}}}}, "charges_with_no_value": {"+1": "In r²SCAN a hole lies in the film, or in a new bond between its anions, in most or all of the cells."}, "doubts": ["Some of these results are doubtful; see the notes after them."], "notes_on_the_results": {"doubts": ["No lower charge than the stablest was tried.", "At charge +2 in cell 2, in r²SCAN, r²SCAN+rVV10 and PBEsol, a hole lies in the film, or in a new bond between its anions."]}, "run_times": ["the guest's starting places, by geometry alone, 3 runs: 16 to 19 s each on 4 vCPUs (AMD EPYC).", "relaxations with a learned potential, and not DFT, 18 runs (145 atoms): 5 to 36 s each on one shared H100.", "relaxations at each charge, in r²SCAN at the searches' cutoff, in our DFT code, 3 runs (145 atoms): 354 to 860 s each on 8 vCPUs (AMD EPYC).", "single points in r²SCAN, then r²SCAN+rVV10, then PBEsol, with the search for lower states, in our DFT code, 9 runs (144 to 145 atoms): 31 to 117 s each on 8 vCPUs (AMD EPYC, AMD EPYC 9755, Intel Xeon).", "single points in HSE06, then DD-PBE0, with the search for lower states, in our DFT code, 3 runs (144 atoms): 13 to 19 s each on one H200.", "single points in HSE06, then DD-PBE0, with the search for lower states, in our DFT code, 6 runs (145 atoms): 13 to 17 s each on one H100.", "relaxations of the film with the guest taken out, in r²SCAN at the searches' cutoff, in our DFT code, 3 runs (144 atoms): 187 to 486 s each on 4 vCPUs (Intel Xeon).", "single points in r²SCAN, with the search for lower states, in our DFT code, 2 runs (144 atoms): 67 to 73 s each on 8 vCPUs (Intel Xeon).", "relaxations at each charge, in r²SCAN at the searches' cutoff, in our DFT code (145 atoms): 142 s on 4 vCPUs (Intel Xeon).", "the free atom in r²SCAN, in our DFT code (1 atoms): 19 s on 8 vCPUs (AMD EPYC).", "the free atom in r²SCAN+rVV10, in our DFT code (1 atoms): 18 s on 8 vCPUs (AMD EPYC).", "the free atom in PBEsol, in our DFT code (1 atoms): 8 s on 8 vCPUs (AMD EPYC).", "the free atom in HSE06, in our DFT code (1 atoms): 29 s on 8 vCPUs (AMD EPYC).", "the free atom in DD-PBE0, in our DFT code (1 atoms): 28 s on 8 vCPUs (AMD EPYC).", "the guest's own crystal, relaxed in r²SCAN, in our DFT code (2 atoms): 11 s on 8 vCPUs (AMD EPYC).", "the guest's own crystal, relaxed in r²SCAN+rVV10, in our DFT code (2 atoms): 12 s on 8 vCPUs (AMD EPYC).", "the guest's own crystal, relaxed in PBEsol, in our DFT code (2 atoms): 8 s on 8 vCPUs (AMD EPYC)."]}